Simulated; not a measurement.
{"formula": "Fe3Co", "space_group": "P2_1/m", "property": "plasma frequency and Fermi velocity", "method": {"name": "r²SCAN", "program": "The DFT code and BoltzTraP2 26.3.1", "known_error": "In our tests on 28 metals, its plasma frequencies missed the measured ones by 13% in the median and were mostly too high, most of all in the magnets Fe and FeSn, at 1.7 and 2.6 times the measured."}, "notes": ["BoltzTraP2 interpolated the bands from 12336 irreducible k-points. The sums over the Fermi surface are at 300 K, without spin–orbit coupling. The plasma frequency is Drude's, unscreened. All electrons are taken to have one mean free path λ, which isn't calculated. Correlations that make electrons heavier are left out.", "These are the figures of the magnetic order that is given, and can change much with that order.", "The remaining notes are on the crystal's structure and ground state.", "r²SCAN puts the magnetic metals Cr, Fe and Co too low in energy beside many of their compounds, so one that has been made can seem unstable, most of all where that element is among its competing phases.", "r²SCAN can give a metal moments that are too large, or that the real one lacks, and can choose the wrong order."], "caution": "The crystal's structure or ground state is in some doubt; see the notes after the results.", "structure": {"cell": {"a": 2.468, "b": 4.012, "c": 9.324, "beta": 94.78}, "sites": [["Fe", "2e", 0.0599, 0.25, 0.1892], ["Fe", "2e", 0.3107, 0.25, 0.9362], ["Fe", "2e", 0.5516, 0.25, 0.6832], ["Co", "2e", 0.8134, 0.25, 0.4372]], "relaxed_in": "r²SCAN", "starting_structure": "a calculated one from the Alexandria database"}, "values": {"plasma_frequency_eV": 6.13, "rms_fermi_velocity_1e5_m_per_s": 6.19, "resistivity_times_mean_free_path_1e-16_ohm_m2": 10.9, "lowest_plasma_frequency_eV": 5.88, "highest_plasma_frequency_eV": 6.25, "resistivity_times_mean_free_path_along_best_axis_1e-16_ohm_m2": 10.0, "resistivity_times_mean_free_path_along_worst_axis_1e-16_ohm_m2": 12.9, "spin_polarisation_of_current_percent": 75}, "ground_state": {"method": "r²SCAN", "program": "dft", "energy_above_hull_meV_per_atom": 52, "magnetic_order": "ferromagnetic"}, "notes_on_the_results": {"notes": ["The plasma frequency is 6.25 eV at 2° from the normal to the bc plane, 6.24 along b and 5.88 at 2° from c, with a root mean square of 6.13.", "The resistivity times λ is 10.0 × 10⁻¹⁶ Ω m² at 2° from a, 10.2 along b and 12.9 at 2° from the normal to the ab plane, with a harmonic mean of 10.9.", "The mean plasma frequency is 5.73 eV for the majority spin and 2.16 eV for the minority spin, which add in squares. In these sums the two spins have 0.13 and 0.30 states per eV and atom, with root-mean-square velocities of 10.6 and 2.61 × 10⁵ m/s. With one relaxation time, the current's spin polarisation is 75%, in favour of the majority spin.", "The remaining notes are on the crystal's structure and ground state.", "Another structure of this formula, one from the Materials Project in space group P4/mmm, lies 47 meV per atom below the crystal."]}, "run_times": {"this_property": ["r²SCAN single point with band energies, 51 runs (8 atoms, 960 k-points, spin-polarised): from 17 s (bands at 426 k-points) to 41 s (bands at 399 k-points) on 16 vCPUs, summing to 25 min.", "BoltzTraP2, band interpolation and Boltzmann transport, 3 runs (8 atoms, 15 bands): from 38 s (232 irreducible k-points) to 52 s (1,632 irreducible k-points) on 4 vCPUs (AMD EPYC), summing to 2.1 min.", "BoltzTraP2, band interpolation and Boltzmann transport, 2 runs (8 atoms, 15 bands): 66 s (4,392 irreducible k-points) and 8.2 min (12,336 irreducible k-points) on 32 vCPUs.", "Together these used 12 vCPU-hours."]}}